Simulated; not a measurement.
{"property": "capture of carriers at a defect's level", "host": "bixbyite In₂O₃", "formula": "In2O3", "space_group": "Ia-3", "defect": "Sn on a site of In next to an interstitial O", "symbol": "Sn_In–O_i", "level": "(+2/+1)", "lies_on": "site 2 of In's 2 kinds (6 O at a mean 2.19 Å in the crystal)", "series": ["Capture at the levels of Sn_In–O_i in bixbyite In₂O₃", "Capture at the (+2/+1) level of Sn_In in bixbyite In₂O₃, alone and with a neighbouring defect", "Capture at the (+2/+1) level of O_i in bixbyite In₂O₃, alone and with a neighbouring defect"], "method": "Every value is calculated by DFT, and not measured, in our plane-wave PAW DFT code. Each is under its method's name: the screened hybrid HSE06; DD-r²SCAN, which is r²SCAN with a share of 1/ε∞ = 0.232 of unscreened exact exchange; the middle-range hybrid HISS; or plain r²SCAN, whose gap is too narrow. The cell has 160 sites, on r²SCAN's lattice, with one mean-value k-point and smooth cutoffs centred on 510 eV (HSE06 and HISS) and 540 eV (DD-r²SCAN and r²SCAN). Each charge's start came from a search of many sites, shapes and spins in r²SCAN and HSE06, on an earlier build. HSE06 relaxed those starts. To find two states that a downhill path joins, one charge's structure is then given the other charge and relaxed. Each method relaxed both states at those spins, and followed each along the line through the minima, with closed shells kept unpolarised. Lower electronic states were searched for at both minima's structures, and not at the other points. The points take a looser SCF tolerance than the default, which moved a test's energy by under 0.2 meV. Where the carrier leaves its orbital on the defect, the difference of the two curves is extended as a straight line. Levels have Kumagai and Oba's correction (Phys. Rev. B 89, 195205), and count from that method's own band edges. The ions beyond the cell are added, as a second vibration that a point charge displaces, to the relaxation energies, Huang–Rhys factors, light, barriers and cross-sections. Cross-sections follow Alkauskas, Yan and Van de Walle (Phys. Rev. B 90, 075202), on each method's anharmonic curves. All take HSE06's electron–phonon coupling with the bands within 26 meV of the edge, uncorrected for the cell's charge, and a point charge's Sommerfeld factor at HSE06's harmonic mean mass. That analysis is by our own code. There is no spin–orbit coupling, dispersion term, vibrational entropy or narrowing of the gap by vibrations.", "lab_check": {"result": "This kind missed most of the marks that were set before it was compared with measurements. Only its levels passed. The figures are HSE06's, mostly for Si, Ge and GaN, and no gate oxide or silicon nitride was checked.", "levels": "Passed in HSE06 and DD-r²SCAN, and missed in the other two. 55 of 57 were found, and missed by 0.13 eV on average (10% of the gap), and by up to 0.67. DD-r²SCAN's missed by 0.13, HISS's by 0.18 and r²SCAN's by 0.28. Differences within a host missed by 0.14 eV, which is 90% of their mean size, though those over 0.2 eV had the right sign in 93% of pairs. The only three in oxides (Ga₂O₃ and ZnO) were all about 0.4 eV too shallow (34 to 71% of their depth). HSE06's gaps of GaN and AlN are 8% too narrow, and the other hybrids' 5 to 16% too wide. Oxides' gaps may be further off.", "relaxation_energies": "Missed. 20 were too large by 0.17 eV on average (53% of the measured mean), as an offset and not a factor, and the other hybrids' were larger still. In GaN about 0.07 eV of that comes from how the measured ones are defined. Changes within a host were good to 28%, and those over 0.1 eV had the right sign in 96% of pairs. Ten phonon energies were 37% too low, largely as they leave out the ions beyond the cell.", "light": "Missed. All 16 energies were too low, by 0.45 eV on average (17%; DD-r²SCAN's missed by 12% and HISS's by 11%) and by up to 1.3 in ZnO, though changes over 0.2 eV within a host all had the right sign. Ten widths in GaN were within 11% on average, but their order was unreliable.", "cross_sections": "Missed badly. 30 of 44 got a value. The 16 that release under three times their relaxation energy were off by a median factor of 10, and by up to 10⁵. The other 14 were off by a median factor of about 6,000, and by up to 10¹⁰ or more, nearly all too low, as were all 7 at attractive centres.", "barriers": "Missed. The cross-sections' own had a value for only 11, which missed by 0.02 eV on average, or as much as their size. Of the 16 classical barriers on the curves, 8 were under 0.1 eV, and the rest were 0.12 to 2.3 eV. So a high barrier or a small cross-section here doesn't show that the real capture is slow."}, "known_error": "A random sample, of 69 levels of 25 defects, was repeated in HSE06 in a cell about twice as large, at one k-point. In gaps over 2 eV the levels moved by 0.3% of the gap on average, the relaxation energies by 1.5% of their mean and the barriers by 5% of theirs. In narrower gaps those were 1.3%, 7% and 27%, the last mostly in a few cases. Cross-sections typically moved under twofold, but at worst by over 10⁵ (in Ge). By the later, fuller set of those repeats, about one in nine distances between the minima, and one in seven Huang–Rhys factors, moved by 10% or more. Searching 26 crossings in all coordinates changed their barriers by about 20% of their mean, and lowered 5 by over 0.1 eV. In a small cell, VASP's HSE06 repeated 172 sums of the two relaxation energies to 0.3% of their mean in the wider gaps, and to 0.5% in the narrower. In one more it ended in another electronic state, and was 55% higher. A barrier that rests on an extended curve is rough. Searching 61 defects again, with three times the random moves, found a lower state at 7 of their 183 stable charges (4%).", "definitions": "Q is the mass-weighted distance along the straight line from the higher charge's minimum (x = 0) to the lower's (x = 1). A charge's relaxation energy is its energy at the other's structure above its own minimum. Its phonon energy is from the cell's curvature along Q about that minimum, and its Huang–Rhys factor counts the phonons in its relaxation. A barrier on the curves is the least classical energy at which the two states meet, with the carrier at its band's edge. Tunnelling or a crossing off the line can make a real activation energy far lower, and a repulsive centre's field adds to it. Marcus's is (released − λ)²/4λ, for the mean relaxation energy λ, where the two are within twofold. A capture is inverted if it releases more than the final charge's relaxation energy. Light's energies are vertical ones, between the level and that band's edge. They're given where they lie in the gap and both charges keep the carrier on the defect, and don't show that it glows. A width is at half height, for a Gaussian. It takes one vibration along the line for all those in the cell, and so is narrower than they would give wherever soft and stiff ones both take part. A cross-section is for direct capture by many phonons alone, into one final structure, and is the coefficient over √(3kT/m), with the density-of-states mass. It leaves out capture through excited or hydrogen-like states, other vibrations, Auger capture and light, so a real one can be far larger. The carrier is taken to be in its band, though many oxides trap holes by themselves. A host's atom between the sites, with an empty site beside it, has sometimes just swung aside by about 1 Å, with its bonds whole. A small v is a vacancy.", "notes_with_values_in_HSE06_unless_they_name_another_method": ["In this host HSE06 traps a hole with no defect, about 0.12 eV from its band's edge. So a defect binds one only by as much as its level is deeper than that.", "Some of these results are doubtful; see the notes after them."], "band_gap_eV": {"HSE06": 2.6, "DD-r²SCAN": 3.52, "HISS": 3.55, "r²SCAN": 1.67}, "level_above_valence_band_eV": {"HSE06": 0.43, "DD-r²SCAN": 0.85, "HISS": 0.84, "r²SCAN": -0.22}, "distance_between_the_minima_u½Å": {"HSE06": 2.86, "DD-r²SCAN": 2.86, "HISS": 2.98, "r²SCAN": 1.99}, "longest_move_of_an_atom_Å": {"HSE06": 0.27, "DD-r²SCAN": 0.27, "HISS": 0.3, "r²SCAN": 0.13}, "part_of_each_relaxation_energy_from_ions_beyond_the_cell_eV": 0.22, "states": [{"charge": 2, "net_spin_μB": 1, "structure_in_HSE06": "One Sn lies 0.32 Å from a 6-fold site of In, with 6 O at 2.00 to 2.12 Å. One O lies 0.99 Å from a 4-fold site of O, with 1 O at 1.30 Å, 1 Sn at 2.12 Å and 1 In at 2.35 Å. Those two atoms are 2.12 Å apart.", "relaxation_is_a_rough_one_from_an_extended_curve_in": "HSE06, DD-r²SCAN, HISS and r²SCAN", "relaxation_energy_eV": {"HSE06": 1.07, "DD-r²SCAN": 1.23, "HISS": 1.43, "r²SCAN": 0.68}, "phonon_energy_meV": {"HSE06": 32, "DD-r²SCAN": 34, "HISS": 34, "r²SCAN": 25}, "Huang_Rhys_factor": {"HSE06": 29.0, "DD-r²SCAN": 33.0, "HISS": 39.0, "r²SCAN": 22.0}}, {"charge": 1, "net_spin_μB": 0, "structure_in_HSE06": "One O lies between the sites, with 1 O at 1.45 Å, 1 Sn at 2.02 Å and 1 In at 2.22 Å. One Sn lies on a 6-fold site of In, with 6 O at 2.02 to 2.14 Å. Those two atoms are 2.02 Å apart.", "relaxation_energy_eV": {"HSE06": 1.51, "DD-r²SCAN": 1.58, "HISS": 1.69, "r²SCAN": 0.86}, "phonon_energy_meV": {"HSE06": 38, "DD-r²SCAN": 39, "HISS": 40, "r²SCAN": 37}, "Huang_Rhys_factor": {"HSE06": 37.0, "DD-r²SCAN": 38.0, "HISS": 40.0, "r²SCAN": 21.0}}], "electron_capture": {"reaction": "Sn_In–O_i(+2) + e⁻ → Sn_In–O_i(+1)", "centre": "attractive", "energy_released_eV": {"HSE06": 2.17, "DD-r²SCAN": 2.67, "HISS": 2.71, "r²SCAN": 1.89}, "barrier_on_the_curves_eV": {"HSE06": 0.07}, "Marcus's_barrier_eV": {"HSE06": 0.15, "DD-r²SCAN": 0.29, "HISS": 0.21, "r²SCAN": 0.4}, "emitted_light_eV": {"HSE06": 0.66, "DD-r²SCAN": 1.09, "HISS": 1.02, "r²SCAN": 1.03}, "its_width_at_0_K_eV": {"DD-r²SCAN": 0.61, "HISS": 0.61, "r²SCAN": 0.53}, "doubts_on_the_cross_section": "An attractive centre often captures much faster through its hydrogen-like states.", "direct_multiphonon_cross_section_at_300_K_cm²": {"HSE06": 2.3e-16, "DD-r²SCAN": 2.1e-17, "HISS": 3.7e-17, "r²SCAN": 2.5e-17}, "its_range_among_the_hybrids_in_decades": 1.0, "in_HSE06": {"coupling_eV_per_u½Å": 0.018, "coupling_taken_at": "Sn_In–O_i(+2)", "Sommerfeld_factor_at_300_K": 14.0, "coefficient_at_300_K_cm³_per_s": 5.8e-09, "cross_section_cm²": {"150 K": 2.1e-16, "450 K": 2.5e-16}, "its_activation_energy_near_300_K_eV": 0.01}}, "hole_capture": {"reaction": "Sn_In–O_i(+1) + h⁺ → Sn_In–O_i(+2)", "centre": "repulsive", "energy_released_eV": {"HSE06": 0.43, "DD-r²SCAN": 0.85, "HISS": 0.84, "r²SCAN": -0.22}, "barrier_rests_on_an_extended_curve_in": "DD-r²SCAN, HISS and r²SCAN", "barrier_on_the_curves_eV": {"DD-r²SCAN": 0.04, "HISS": 0.07}, "Marcus's_barrier_eV": {"HSE06": 0.14, "DD-r²SCAN": 0.06, "HISS": 0.08, "r²SCAN": 0.32}, "absorbed_light_that_frees_the_carrier_eV": {"HSE06": 1.94, "DD-r²SCAN": 2.43, "HISS": 2.52, "r²SCAN": 0.64}, "doubts_on_the_cross_section": "A point charge overstates the repulsion of so heavy or weakly screened a carrier.", "direct_multiphonon_cross_section_at_300_K_cm²": {"HSE06": 2.8e-22, "DD-r²SCAN": 9.6e-21, "HISS": 2.4e-21, "r²SCAN": "under 1e-24"}, "its_range_among_the_hybrids_in_decades": 1.5, "in_HSE06": {"coupling_eV_per_u½Å": 0.016, "coupling_taken_at": "Sn_In–O_i(+2)", "Sommerfeld_factor_at_300_K": 3.1e-06, "coefficient_at_300_K_cm³_per_s": 1.5e-15, "cross_section_cm²": {"150 K": "under 1e-24", "450 K": 5.3e-21}, "its_activation_energy_near_300_K_eV": 0.21}}, "agreement_between_methods": {"the_level_lies": {"in the gap's lower half": "HSE06, DD-r²SCAN and HISS", "outside the gap": "r²SCAN"}, "the_lower_barrier_on_the_curves_is": {"the electron's": "HSE06 and r²SCAN", "the hole's": "DD-r²SCAN and HISS"}, "the_electron's_capture_is": {"inverted": "HSE06, DD-r²SCAN, HISS and r²SCAN"}, "the_hole's_capture_is": {"not inverted": "HSE06, DD-r²SCAN, HISS and r²SCAN"}, "range_of_λ_among_the_hybrids_as_percent_of_its_mean": 19}, "atoms_in_HSE06": {"orbital_that_takes_the_carrier": "By Löwdin's projections at x = 0.5 and one k-point, which can make like atoms differ, it has 46% on O1 (mostly p) and 32% on O2 (mostly p), and 2% on the half of the atoms that is furthest from the defect.", "bonds_and_near_distances_that_change_most_Å_from_+2_to_+1": ["In2–O2 2.572 → 2.225", "O1–O2 1.304 → 1.446", "O1–In1 2.352 → 2.223", "O1–Sn1 2.124 → 2.019", "In3–O2 2.230 → 2.144", "In4–O7 2.271 → 2.211"], "columns": "atom | place at x = 0, in Å from the defect's middle | move to x = 1, in Å | moments at x = 0 and 1, in μB | Bader charges likewise", "nearest_atoms": ["Sn1 | 0.75 0.05 0.75 | -0.06 0.00 -0.08 | 0.01 0.00 | 2.55 2.56", "O1 | -0.75 -0.05 -0.75 | 0.04 -0.04 -0.04 | 0.49 0.00 | -0.39 -0.72", "O2 | -1.55 0.98 -0.89 | 0.15 0.19 -0.11 | 0.40 0.00 | -0.43 -0.73", "O3 | 2.17 0.88 1.90 | -0.04 -0.03 -0.03 | 0.00 0.00 | -1.31 -1.31", "O4 | 1.69 -1.37 -0.34 | 0.02 -0.02 -0.01 | 0.00 0.00 | -1.31 -1.32", "O5 | -0.46 -1.38 1.54 | 0.01 -0.03 0.03 | 0.01 0.00 | -1.31 -1.32", "O6 | -0.54 1.32 1.81 | -0.02 -0.01 0.01 | 0.00 0.00 | -1.31 -1.32", "O7 | 1.54 1.31 -0.76 | 0.07 0.02 -0.01 | 0.01 0.00 | -1.31 -1.31", "In1 | -2.14 -0.35 -2.62 | 0.06 0.04 0.10 | 0.01 0.00 | 2.00 2.02", "O8 | -2.99 -1.35 -0.90 | -0.04 0.00 0.03 | 0.01 0.00 | -1.30 -1.30", "O9 | -0.60 0.96 -3.47 | 0.00 -0.01 -0.11 | 0.01 0.00 | -1.30 -1.31", "In2 | 0.24 2.41 -2.07 | -0.06 -0.05 0.03 | 0.01 0.00 | 1.96 1.98", "In3 | -2.02 2.49 0.68 | -0.01 -0.06 -0.07 | 0.01 0.00 | 1.98 1.99", "In4 | 3.09 2.37 0.52 | -0.01 -0.01 0.00 | 0.00 0.00 | 1.98 1.98", "O10 | -5.74 -1.79 -0.90 | -0.02 0.00 0.00 | 0.00 0.00 | -1.31 -1.31"]}, "curves_in_HSE06": {"columns": "x | Q in u½Å | the cell's energy in eV above its own minimum, of Sn_In–O_i(+2) | of Sn_In–O_i(+1). Brackets mark a point that the curve leaves out, as one charge's electrons are changing their state there or before it, and a dash one that wasn't obtained.", "points": ["-1.62 | -4.65 | 2.568 | –", "-1.17 | -3.34 | 1.382 | (4.639)", "-0.76 | -2.16 | 0.595 | (3.478)", "-0.37 | -1.07 | 0.147 | 2.338", "0.00 | 0.00 | 0.000 | 1.291", "0.25 | 0.72 | 0.063 | 0.745", "0.50 | 1.43 | 0.243 | 0.340", "0.75 | 2.15 | 0.499 | 0.088", "1.00 | 2.86 | (0.730) | 0.000", "1.32 | 3.77 | (0.938) | 0.154", "1.62 | 4.65 | – | 0.621", "1.92 | 5.49 | – | 1.428", "2.21 | 6.31 | – | 2.639"]}, "host_crystal": {"primitive_cell_Å": ["5.0785 5.0785 5.0785", "5.0785 -5.0785 -5.0785", "-5.0785 5.0785 -5.0785"], "supercell_matrix": [[-1, 1, 0], [-1, -1, -2], [-1, -2, -1]], "nearest_image_Å": 14.4, "means_over_directions_in_r²SCAN": {"optical_permittivity": 4.31, "static_permittivity": 10.5, "mean_longitudinal_optical_phonon_meV": 70}, "masses_of_one_band_and_valley_in_HSE06": {"electron": {"density_of_states": 0.22, "harmonic_mean": 0.22}, "hole": {"density_of_states": 5.0, "harmonic_mean": 4.4}}}, "notes_on_the_results": {"notes_with_values_in_HSE06_unless_they_name_another_method": ["In the search for starts this pair at +2 lay above its separated parts at every Fermi level, so there it isn't bound, and would last only while they can't move.", "In r²SCAN the level lies outside the gap, so one of the two charges would give up its carrier to a band.", "With no defect, this host traps two holes in HSE06 as an O–O bond, and this level is little deeper than that, if at all. "]}, "run_times": ["HSE06 relaxation and search for lower electronic states in our DFT code, 3 runs (161 atoms): 25 to 34 s each on one H100.", "HSE06 in our DFT code: both charges' relaxations, the points of both curves, and the searches for lower electronic states (161 atoms): 202 s on one H100.", "HSE06 relaxation of the perfect supercell, and band edges in the primitive cell, in our DFT code (160 atoms): 18 s on one H200.", "HSE06 electron–phonon couplings with the band edges in our DFT code (161 atoms): 231 s on one H100.", "DD-r²SCAN in our DFT code: both charges' relaxations, the points of both curves, and the searches for lower electronic states (161 atoms): 284 s on one H100.", "DD-r²SCAN relaxation of the perfect supercell, and band edges in the primitive cell, in our DFT code (160 atoms): 17 s on one H100.", "HISS in our DFT code: both charges' relaxations, the points of both curves, and the searches for lower electronic states (161 atoms): 288 s on one H100.", "HISS relaxation of the perfect supercell, and band edges in the primitive cell, in our DFT code (160 atoms): 38 s on one H200.", "r²SCAN in our DFT code: both charges' relaxations, the points of both curves, and the searches for lower electronic states (161 atoms): 1,120 s on 32 vCPUs (AMD EPYC 9755).", "r²SCAN relaxation of the perfect supercell, and band edges in the primitive cell, in our DFT code (160 atoms): 28 s on 32 vCPUs (AMD EPYC)."]}